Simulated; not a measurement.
{"material": "amorphous C₈₁H₁₉ at 2.910 g/cm³", "family": "covalent amorphous films", "design": {"base": "C", "second": "H", "second_percent": 19, "third": null, "third_percent": 0, "fourth": null, "fourth_percent": 0, "packing": 95}, "nominal_atomic_percent": {"C": 81.0, "H": 19.0}, "method": "Learned potentials (NEPs) cooled 6 melts of about 116 atoms (starting temperature 4000 K) at 8.8 to 35 K/ps, at the design's density. Of several coolings of each, the amorphous one of lowest energy was annealed by the learned potential PET-MAD. The amorphous ones were 6 from NEP89. r²SCAN+rVV10 then relaxed each glass's atoms at 0 K. Springs hindered gas molecules from forming while it was hot, and where there is Si they also hinder any O from bonding to C or H. The density is an input. So fast a quench leaves far more dangling bonds than a real film has, and the composition may really crystallise or unmix. VASP then calculated the cells in r²SCAN+rVV10 at one k-point, without spin. A cell counts as relaxed if no force is over 0.15 eV/Å. A learned potential proposes how the ions follow a strain or a field, and directions in which it slides are pinned. That can leave one cell's modulus a fifth too high. The moduli are Voigt's averages, an upper bound. Neighbours are counted within 0.4 Å of the sum of their covalent radii but not across four-membered rings, and their means are over the atoms other than hydrogen. The mean bond length averages each kind of bond's median, and leaves out bonds to hydrogen. The formation energy is from the elements' crystals and molecules, whose runs had their own cutoff and k-meshes, with no correction. The electrons' responses are plain r²SCAN's. The spectrum is of independent electrons on a finer mesh, with the empty bands raised by HSE06's shift. The index is at 633 nm, from ε∞ in a finite field, with that spectrum's dispersion. A defect's absorption can pull a cell's index below √ε∞.", "check_against_measurements": {"summary": "Against measurements on deposited films, at their measured densities, this method's mean error, and its root-mean-square error in a change, were: Young's modulus 15% high and 31% (9 cases, and 4 with no value); index 31% high and 76% (10 cases, and 7 with no value); dielectric constant κ 4% low and 23% (13 cases, and 1 with no value). Over amorphous materials of all sorts, they were 1% high and 2% for 50 bond lengths, and 1% high and 13% for 53 coordination numbers. The index did no better than predicting no change. No formation energy or thermal conductivity was compared.", "properties": {"Young's modulus": {"bar": "missed, with an error in a change of 31%, against a bar of 22% and 143% for predicting no change", "least_change_taken_as_resolved": "37%"}, "dielectric constant κ": {"bar": "missed, with an error in a change of 23%, against a bar of 15% and 40% for predicting no change", "least_change_taken_as_resolved": "27%"}, "mean bond length": {"bar": "missed, with an error in a change of 2.7% among films, against a bar of 2% and 22% for predicting no change", "least_change_taken_as_resolved": "4%"}, "mean coordination number": {"bar": "missed, with an error in a change of 13% (15% among films), against a bar of 10% and 69% for predicting no change", "least_change_taken_as_resolved": "17%"}}, "failed": {"refractive index": "an error in a change of 76%, against a bar of 3.5% and 18% for predicting no change"}}, "density_g_per_cm3": {"mean": 2.91, "standard_error": 0.0, "cells": 6}, "youngs_modulus_gpa": {"mean": 607.965, "standard_error": 6.165, "cells": 6}, "mean_coordination": {"mean": 3.716, "standard_error": 0.019, "cells": 6}, "mean_bond_length_angstrom": {"mean": 1.506, "standard_error": 0.005, "cells": 6}, "formation_energy_ev_per_atom": {"mean": 0.422, "standard_error": 0.014, "cells": 6}, "pressure_gpa": {"mean": 22.73, "standard_error": 2.1, "cells": 6}, "reuss_lower_bound_on_youngs_modulus_gpa": 584.452, "neighbours": {"C": {"C": {"number": 3.481, "median_distance_angstrom": 1.506}, "H": {"number": 0.234, "median_distance_angstrom": 1.08}}, "H": {"C": {"number": 1.0, "median_distance_angstrom": 1.08}}}, "notes_on_the_results": {"remarks": ["Cell 1 gave no response to a field. Its ε∞ was very uneven or far too large, as a level in the gap can make it, and is left out.", "Cell 2 gave no response to a field. Its gap in r²SCAN is under 0.25 eV, which is too narrow for a finite field.", "Cell 3 gave no response to a field. Its gap in r²SCAN is under 0.25 eV, which is too narrow for a finite field.", "Cell 4 gave no response to a field. Its gap in r²SCAN is under 0.25 eV, which is too narrow for a finite field.", "HSE06's highest filled and lowest empty levels at Γ, which may be a defect's, lie 2.04, 0.54, 0.30, 0.33 eV apart in the cells. It puts the six levels on each side of the gap 0.79 eV further apart, on average, than r²SCAN does."]}, "run_times": ["melt and quenches on learned NEPs in LAMMPS, and an anneal on PET-MAD-S 1.6, 6 runs (115 to 116 atoms): 7,327 to 7,563 s each on 4 vCPUs (AMD EPYC).", "r²SCAN+rVV10 relaxation in VASP, 6 runs (115 to 116 atoms): 310 to 1,383 s each on 16 vCPUs (AMD EPYC, Intel Xeon).", "r²SCAN response to a field in VASP (116 atoms): 791 s on 16 vCPUs (AMD EPYC).", "r²SCAN+rVV10 force constants in VASP (116 atoms): 576 s on 16 vCPUs (AMD EPYC).", "r²SCAN+rVV10 elastic constants in VASP, 6 runs (115 to 116 atoms): 671 to 1,987 s each on 16 vCPUs (AMD EPYC, Intel Xeon).", "HSE06 levels in VASP, 4 runs (115 to 116 atoms): 69 to 608 s each on 16 vCPUs (AMD EPYC, Intel Xeon).", "r²SCAN optical spectrum in VASP, 4 runs (115 to 116 atoms): 248 to 1,341 s each on 16 vCPUs (AMD EPYC, Intel Xeon).", "r²SCAN response to a field in VASP, with no result, 3 runs: 50 to 363 s each on 16 vCPUs (AMD EPYC)."]}